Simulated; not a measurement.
{"formula": "AgGaTe3", "space_group": "C2/c", "property": "electric field gradients and quadrupole couplings", "method": {"name": "r²SCAN+rVV10", "program": "dft", "known_error": "In our tests on 74 crystals, 83 quadrupole couplings of various elements lay typically 10% from the measured ones, and within 25% four times in five, though small ones can be far off."}, "notes": ["The gradients are for atoms at rest. Vzz is the tensor's principal value of largest size. A coupling is the size of eQVzz/h, for the isotope's tabulated quadrupole moment Q (Stone, IAEA, INDC(NDS)-0833, 2021). A site's number counts its element's sites in the structure's order.", "Spin–orbit coupling is left out, which can move the gradients at and beside Te. In our tests it moved some heavy elements' by next to nothing, and Bi's in Bi₂Se₃ by over half.", "The remaining notes are on the crystal's structure and ground state.", "r²SCAN+rVV10 puts Cu's and Ag's filled d levels too high, so such a compound's gap is typically 0.6 to 1.1 eV too narrow, and can close."], "caution": "Some of these results are doubtful; see the notes after them.", "structure": {"cell": {"a": 11.852, "b": 13.356, "c": 7.411, "beta": 103.7}, "sites": [["Ag", "8f", 0.1329, 0.1535, 0.2988], ["Ga", "4e", 0, 0.498, 0.25], ["Ga", "4e", 0, 0.8349, 0.25], ["Te", "8f", 0.1149, 0.2853, 0.5688], ["Te", "8f", 0.1212, 0.3885, 0.0395], ["Te", "8f", 0.1368, 0.0461, 0.9883]], "relaxed_in": "r²SCAN+rVV10", "starting_structure": "a calculated one from the Alexandria database"}, "values": {"sites": {"Ag": {"Vzz_1e21_V_per_m2": -11.4, "asymmetry": 0.16}, "Ga1": {"Vzz_1e21_V_per_m2": -2.65, "asymmetry": 0.38, "Vzz_axis": "at 44° to its shortest bond (to Te)", "isotope": "69Ga", "quadrupole_coupling_size_MHz": 11.0, "highest_NQR_line_MHz": 5.61}, "Ga2": {"Vzz_1e21_V_per_m2": 1.81, "asymmetry": 0.27, "Vzz_axis": "at 85° to its shortest bond (to Te)", "isotope": "69Ga", "quadrupole_coupling_size_MHz": 7.49, "highest_NQR_line_MHz": 3.79}, "Te1": {"Vzz_1e21_V_per_m2": -24.0, "asymmetry": 0.55}, "Te2": {"Vzz_1e21_V_per_m2": 36.0, "asymmetry": 0.74}, "Te3": {"Vzz_1e21_V_per_m2": -23.3, "asymmetry": 0.9}}}, "ground_state": {"method": "r²SCAN+rVV10", "program": "dft", "energy_above_hull_meV_per_atom": 88, "magnetic_order": "none"}, "notes_on_the_results": {"notes": ["By Löwdin's projections, Ga1's p orbital along the axis of Vzz holds 0.61 electrons, and the two across it 0.59 each on average; Ga2's p orbital along the axis of Vzz holds 0.63 electrons, and the two across it 0.65 each on average. These counts move charge from anions to cations, so they compare only between sites with like neighbours, and to about 0.03 electron. In our tests an imbalance of under 0.2 electron followed the gradient poorly.", "Where the asymmetry is near 1, Vzz's sign and axis say little.", "The remaining notes are on the crystal's structure and ground state.", "The ground state's band edges weren't searched for again with spin–orbit coupling, so its gap with that may be too wide."]}, "run_times": {"this_property": ["r²SCAN+rVV10 single point with electric field gradients (20 atoms, 75 k-points): 32 s on 16 vCPUs (Intel Xeon).", "r²SCAN+rVV10 single point (20 atoms, 75 k-points): 40 s on 16 vCPUs (Intel Xeon).", "Together these used 19 vCPU-minutes."]}}